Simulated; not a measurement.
{"formula": "SrCuInSe3", "space_group": "P2_1/m", "property": "lattice thermal conductivity", "of": {"temperature_K": 300}, "method": {"name": "the phonons' Boltzmann equation with three-phonon, four-phonon and isotope scattering, and wave-like tunnelling between branches, on forces from r²SCAN+rVV10", "program": "The DFT code, phono3py 4.13 and FourPhonon 1.3, with our own scripts for the force constants", "known_error": "In our test of r²SCAN near 300 K on 7 crystals with such strongly damped phonons, it was typically a factor of 1.4 from the measured value, and mostly too low."}, "notes": ["The crystal is taken as perfectly ordered, and any mixing of its elements on one kind of site, as in a solid solution, would usually lower the conductivity, and greatly if their masses differ widely.", "The conductivity is a mean over directions, for the perfect lattice as it is at 0 K, whether or not that survives to this temperature.", "The force constants were fitted to the forces in 118 randomly displaced supercells, with Born charges found by perturbation theory with r²SCAN.", "The strongest bonds set the cubic forces' share, which says little of a loosely held atom.", "The carriers' medians are weighted by the heat that each mode carries, and that of the free path needn't be the product of the other two. These medians follow whichever modes still carry the heat, so more scattering can raise them.", "Branches are counted from the lowest at each wavevector.", "The phonons' mesh has 735 wavevectors, and a listed mode's share of the heat is that of all its equivalent wavevectors together. The modes nearest Γ also stand for the longer waves that the mesh misses, so their shares, and those of the lowest frequencies, depend on the mesh.", "Tunnelling between branches is in the conductivity, and is left out of the shares of the heat and of the medians.", "An element's sites are numbered in the order in which the structure lists them.", "Wavevectors q are in the reciprocal axes of the conventional cell.", "The remaining notes are on the crystal's structure and ground state.", "r²SCAN+rVV10 puts Cu's and Ag's filled d levels too high, so such a compound's gap is typically 0.6 to 1.1 eV too narrow, and can close."], "caution": "Some of these results are doubtful; see the notes after them.", "values": {"conductivity_W_per_m_K": 1.5, "conductivity_by_axis_W_per_m_K": {"a": 1.1, "b": 1.9, "c": 1.3}, "principal_conductivities_W_per_m_K": [1.1, 1.4, 1.9], "isotopically_pure_conductivity_W_per_m_K": 1.5, "conductivity_in_100_nm_grains_W_per_m_K": 1.1, "conductivity_by_axis_within_one_100_nm_grain_W_per_m_K": {"a": 0.83, "b": 1.6, "c": 0.94}, "frequency_below_which_heat_is_carried_in_100_nm_grains_cm-1": {"50%": 44, "90%": 120}, "percent_of_heat_by_the_lowest_three_branches_in_100_nm_grains": 61, "lattice_thermal_diffusivity_mm2_per_s": 0.89, "isochoric_heat_capacity_MJ_per_m3_K": 1.66, "heat_carriers": {"median_free_path_nm": 19, "median_speed_km_per_s": 1.9, "median_lifetime_ps": 9.5, "percent_of_heat_capacity_that_carries_half_the_heat": 0.73}, "frequency_below_which_heat_is_carried_cm-1": {"50%": 34, "90%": 108}, "percent_of_heat_by_frequency_cm-1": {"0 to 20": 23, "20 to 40": 35, "40 to 60": 18, "60 to 80": 8, "80 to 100": 4, "100 to 120": 4, "120 to 140": 4, "over 140": 4}, "percent_of_heat_by_branch": {"1": 26, "2": 23, "3": 22, "4": 4, "5": 3, "6": 2, "7 to 36": 19}, "modes_that_carry_the_most_heat": [{"branch": 2, "at": "q = (0, 0, 1/7)", "equivalent_wavevectors": 2, "frequency_cm-1": 12, "speed_km_per_s": 2.1, "lifetime_ps": 150, "percent_of_heat": 3.6}, {"branch": 3, "at": "q = (1/7, 0, 0)", "equivalent_wavevectors": 2, "frequency_cm-1": 20, "speed_km_per_s": 3.3, "lifetime_ps": 51, "percent_of_heat": 3.2}, {"branch": 1, "at": "q = (1/7, 0, 0)", "equivalent_wavevectors": 2, "frequency_cm-1": 12, "speed_km_per_s": 2.2, "lifetime_ps": 97, "percent_of_heat": 2.8}, {"branch": 3, "at": "q = (0, 1/15, 1/7)", "equivalent_wavevectors": 4, "frequency_cm-1": 31, "speed_km_per_s": 3.8, "lifetime_ps": 19, "percent_of_heat": 2.7}, {"branch": 3, "at": "q = (1/7, 0, −1/7)", "equivalent_wavevectors": 2, "frequency_cm-1": 26, "speed_km_per_s": 3.6, "lifetime_ps": 32, "percent_of_heat": 2.3}, {"branch": 3, "at": "q = (0, 1/15, 0)", "equivalent_wavevectors": 2, "frequency_cm-1": 23, "speed_km_per_s": 4.1, "lifetime_ps": 24, "percent_of_heat": 2.3}, {"branch": 3, "at": "q = (0, 0, 1/7)", "equivalent_wavevectors": 2, "frequency_cm-1": 22, "speed_km_per_s": 4.0, "lifetime_ps": 23, "percent_of_heat": 2.0}, {"branch": 1, "at": "q = (0, 1/15, 0)", "equivalent_wavevectors": 2, "frequency_cm-1": 12, "speed_km_per_s": 2.1, "lifetime_ps": 73, "percent_of_heat": 1.8}], "heat_capacity_weighted_anharmonic_linewidth_percent_of_frequency": 4.3, "cubic_forces_at_classical_thermal_displacements_percent_of_harmonic": 24, "four_phonon_percent_of_heat_carrying_phonons_scattering": 7, "tunnelling_percent_of_conductivity": 16}, "structure": {"cell": {"a": 8.383, "b": 4.06, "c": 8.783, "beta": 103.79}, "sites": [["Sr", "2e", 0.1845, 0.25, 0.2462], ["Cu", "2e", 0.065, 0.25, 0.574], ["In", "2e", 0.6677, 0.25, 0.153], ["Se", "2e", 0.1084, 0.25, 0.8641], ["Se", "2e", 0.5625, 0.25, 0.8388], ["Se", "2e", 0.7683, 0.25, 0.4693]], "relaxed_in": "r²SCAN+rVV10", "starting_structure": "a calculated one from the Open Quantum Materials Database"}, "ground_state": {"method": "r²SCAN+rVV10", "program": "dft", "energy_above_hull_meV_per_atom": 44, "magnetic_order": "none"}, "notes_on_the_results": {"notes": ["The direction of the lowest principal value lies 16° from a.", "The conductivity would be 7% higher without four-phonon scattering, and unchanged in the relaxation-time approximation.", "Our own correction for the longest sound waves, which phono3py's mesh samples poorly, gives 12% of the conductivity.", "The grains' walls are taken to scatter every phonon. The conductivity in grains includes 0.23 W/(m K) of tunnelling, which was calculated again with the walls' scattering added to the modes' widths. The values by axis within one grain include tunnelling.", "Tunnelling isn't calculated again for the mean values without four-phonon scattering and with one isotope of each element, but is held at 0.23 W/(m K).", "By the fitted force constants, the lowest optical mode at Γ is 45 cm⁻¹, moving the atoms mostly along a, with 44% of its kinetic energy on Se (32% on Se3), 33% on Cu and 14% on Sr; and the lowest mode of the waves that double the cell, at q = (1/2, 0, 1/2), is 24 cm⁻¹, with 51% of its kinetic energy on Se (34% on Se3 and 13% on Se2), 29% on Cu and 18% on In. Under 40 cm⁻¹ the fit can be off by tens of cm⁻¹, and can hide a weak instability. A mode can be low because its atoms are heavy, so these shares needn't show which atom is held most loosely.", "At 300 K its phonons are strongly damped. Heat then also shifts their frequencies, which is left out, and can change the value by a third or more.", "A separate calculation of its harmonic spectrum, by frozen waves, found no imaginary mode at its own wavevectors."]}, "run_times": {"this_property": ["Drawing of randomly displaced supercells: 2 s on 4 vCPUs (AMD EPYC).", "r²SCAN+rVV10 single point, 122 runs: from 7 s (36 atoms, 2×2×2 k-mesh) to 77 s (60 atoms, 2×2×2 k-mesh) on 16 vCPUs, summing to 44 min.", "r²SCAN DFPT permittivity and Born charges with their ground state (12 atoms, 144 k-points, further k-points of its own for the field's response): 5.9 min on 16 vCPUs (Intel Xeon).", "phono3py and FourPhonon, phonon Boltzmann transport with three-phonon scattering and randomly sampled four-phonon processes, after a fit of force constants to given forces (12 atoms, 735 three-phonon q-points): 5.0 min on 16 vCPUs (AMD EPYC).", "Together these used 15 vCPU-hours."]}}